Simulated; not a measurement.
{"material": "amorphous P₀.₇Mg₀.₃O₂.₀₅ on Si", "family": "amorphous insulators on silicon, germanium and other cubic channels", "design": {"channel": "Si", "host": "P", "guest": "Mg", "share": 0.3, "nitrogen": 0}, "what": "one cell of amorphous P₀.₇Mg₀.₃O₂.₀₅", "formula": "Mg11O76P26", "method": "Quenched from the melt with the learned potential PET-MAD, which also gave the vibrations, and relaxed with its cell in r²SCAN (our DFT code). The gap with vibrations is from one snapshot, so its difference from the gap at rest is noisy. A gap is at Γ. It passes over one filled level for every 20 anions, and up to as many empty ones that are spread over fewer than ten atoms. The optical permittivity is from r²SCAN in VASP.", "check_against_measurements": {"summary": "This method failed its check, against internal photoemission from one group on 12 channels and photoemission from seven groups on silicon. Between channels, a change in the insulator's conduction edge over the channel's valence edge was 0.68 eV off (root mean square), where 0.5 was allowed and predicting no change gives 0.70. A change of insulator was 0.69 eV off for electrons, against 0.64, and 0.87 for holes, against 0.92. Without silica, both were about twice as far off as predicting no change. Against internal photoemission, the conduction edges of insulators other than silica lay 0.5 eV too low on silicon, on average, and 0.5 eV too high on germanium. Barriers for holes were 0.7 eV too high on average, and Al₂O₃'s and HfO₂'s on silicon 0.9 to 2.3 eV too high. Nine of the alloy channels weren't compared, SiGe among them. The channel's gap, which the barrier for electrons subtracts, is unchecked, as are the density, the permittivity and the bonds.", "properties": {}}, "caveats": ["By our own rule, a cell is partly crystallised if its cations' strongest Bragg peak is over half a perfect crystal's. Glassy ones have 0.15 to 0.4 of it, and some lie between.", "The hybrid's gaps of these glasses can miss those of real films by about 2 eV either way. Silica's is 9.9 eV against a measured 8.9 (Afanas'ev and Stesmans, 2000)."], "quench_ps": 15.3, "partly_crystallised": false, "density_g_cm3": 2.083, "optical_permittivity_zz": 2.045, "gap_ev": {"r2scan": 5.129, "hse06": 6.237, "dielectric_dependent_pbe0": 9.506, "dielectric_dependent_pbe0_with_vibrations": 9.188}, "cations": {"Mg": {"anions_around": 4.273, "median_bond_angstrom": 1.979}, "P": {"anions_around": 4.0, "median_bond_angstrom": 1.547}}, "largest_force_left_ev_angstrom": 0.041, "structure_from_learned_potential": {"lattice_angstrom": [[12.195, 0.0, 0.0], [0.0, 12.195, 0.0], [0.0, 0.0, 12.195]], "sites_fractional": [["O", 0.476, 0.4721, 0.54], ["O", 0.0834, 0.3243, 0.4898], ["O", 0.8289, 0.7456, 0.4042], ["O", 0.6518, 0.6741, 0.9432], ["P", 0.2071, 0.6603, 0.7213], ["P", 0.4701, 0.8608, 0.6622], ["Mg", 0.7067, 0.4112, 0.8333], ["P", 0.6032, 0.1835, 0.571], ["O", 0.2041, 0.3518, 0.7473], ["O", 0.6888, 0.8694, 0.3067], ["O", 0.0503, 0.8996, 0.6035], ["P", 0.6244, 0.1362, 0.8071], ["O", 0.2695, 0.5323, 0.0635], ["O", 0.6115, 0.3588, 0.2733], ["O", 0.6647, 0.5565, 0.1087], ["P", 0.845, 0.2532, 0.9852], ["Mg", 0.3258, 0.6797, 0.0775], ["O", 0.5908, 0.6253, 0.2976], ["O", 0.8118, 0.9026, 0.5478], ["Mg", 0.4165, 0.6216, 0.5576], ["O", 0.8124, 0.3016, 0.2939], ["P", 0.2994, 0.4197, 0.0285], ["O", 0.9523, 0.2555, 0.0544], ["P", 0.6547, 0.7278, 0.6812], ["O", 0.7715, 0.694, 0.2172], ["O", 0.9541, 0.165, 0.5231], ["P", 0.9911, 0.2769, 0.5528], ["O", 0.6205, 0.1127, 0.6738], ["O", 0.8496, 0.7204, 0.9458], ["O", 0.332, 0.4328, 0.8933], ["O", 0.7637, 0.1965, 0.0606], ["O", 0.9708, 0.9587, 0.3986], ["O", 0.8761, 0.1799, 0.8785], ["P", 0.7605, 0.3584, 0.5549], ["O", 0.3411, 0.3123, 0.5352], ["O", 0.4276, 0.7753, 0.588], ["O", 0.9875, 0.7871, 0.767], ["O", 0.5248, 0.0863, 0.8541], ["O", 0.4037, 0.3748, 0.0797], ["P", 0.9698, 0.9523, 0.2775], ["P", 0.3173, 0.1544, 0.3149], ["P", 0.322, 0.3474, 0.8023], ["O", 0.3261, 0.0979, 0.4282], ["O", 0.1558, 0.6074, 0.8153], ["O", 0.5776, 0.6364, 0.6881], ["O", 0.1182, 0.7032, 0.6292], ["O", 0.5333, 0.2845, 0.6041], ["O", 0.2928, 0.6031, 0.6548], ["P", 0.5842, 0.5772, 0.0005], ["O", 0.9322, 0.0514, 0.2168], ["P", 0.1331, 0.8469, 0.1249], ["P", 0.0269, 0.7907, 0.6522], ["O", 0.0158, 0.2914, 0.6824], ["O", 0.2889, 0.9582, 0.85], ["O", 0.7609, 0.5015, 0.2737], ["O", 0.6483, 0.2546, 0.8198], ["O", 0.3263, 0.7731, 0.944], ["P", 0.4319, 0.3703, 0.5889], ["Mg", 0.2163, 0.2272, 0.4897], ["O", 0.4053, 0.395, 0.7147], ["P", 0.7655, 0.6654, 0.8781], ["P", 0.6835, 0.5974, 0.2276], ["O", 0.2336, 0.9264, 0.0969], ["Mg", 0.4475, 0.0037, 0.4656], ["O", 0.7282, 0.7137, 0.5734], ["O", 0.6027, 0.8455, 0.6687], ["O", 0.4483, 0.9748, 0.6241], ["P", 0.7235, 0.3825, 0.3148], ["O", 0.4417, 0.8395, 0.7864], ["O", 0.3488, 0.2328, 0.8302], ["O", 0.7217, 0.234, 0.5457], ["P", 0.2496, 0.0543, 0.1102], ["Mg", 0.9403, 0.0101, 0.5607], ["O", 0.7379, 0.749, 0.7762], ["O", 0.7152, 0.4099, 0.4457], ["Mg", 0.9582, 0.8318, 0.9147], ["O", 0.4273, 0.193, 0.2731], ["O", 0.178, 0.1727, 0.6426], ["O", 0.1832, 0.7399, 0.1512], ["O", 0.7238, 0.4125, 0.6553], ["P", 0.8528, 0.0625, 0.8285], ["Mg", 0.1003, 0.2314, 0.9995], ["O", 0.2488, 0.7849, 0.7513], ["Mg", 0.3712, 0.088, 0.889], ["P", 0.8265, 0.7848, 0.5272], ["P", 0.1286, 0.2416, 0.731], ["O", 0.8893, 0.8506, 0.2389], ["O", 0.9306, 0.7314, 0.5754], ["O", 0.3465, 0.0906, 0.0449], ["O", 0.0488, 0.8547, 0.0376], ["Mg", 0.4853, 0.3089, 0.1899], ["O", 0.3879, 0.6687, 0.4004], ["O", 0.0828, 0.9045, 0.2349], ["P", 0.3202, 0.8401, 0.8436], ["O", 0.4018, 0.753, 0.2082], ["O", 0.7822, 0.556, 0.8296], ["O", 0.2794, 0.0558, 0.2368], ["O", 0.2282, 0.2384, 0.3255], ["Mg", 0.8705, 0.1915, 0.1864], ["O", 0.7206, 0.0563, 0.8379], ["O", 0.816, 0.3623, 0.9392], ["O", 0.8852, 0.062, 0.7111], ["O", 0.4445, 0.8705, 0.3742], ["P", 0.7847, 0.8007, 0.2919], ["O", 0.5931, 0.4755, 0.9346], ["O", 0.4796, 0.6218, 0.039], ["P", 0.4145, 0.7619, 0.3276], ["O", 0.2074, 0.3384, 0.0259], ["O", 0.565, 0.1191, 0.4769], ["O", 0.8869, 0.3584, 0.5399], ["O", 0.1431, 0.1103, 0.0896], ["O", 0.8939, 0.9753, 0.9023], ["O", 0.107, 0.1956, 0.8414]]}, "structure_after_r2scan": {"lattice_angstrom": [[12.383, 0.205, -0.07], [0.205, 12.227, -0.475], [-0.07, -0.475, 12.071]], "sites_fractional": [["O", 0.4702, 0.433, 0.5439], ["O", 0.0462, 0.3123, 0.4924], ["O", 0.8613, 0.7417, 0.4015], ["O", 0.6553, 0.6762, 0.932], ["P", 0.2211, 0.6486, 0.716], ["P", 0.471, 0.8484, 0.6525], ["Mg", 0.7068, 0.4035, 0.8346], ["P", 0.6005, 0.167, 0.5588], ["O", 0.1912, 0.3586, 0.7526], ["O", 0.7203, 0.8746, 0.3194], ["O", 0.0552, 0.8868, 0.5981], ["P", 0.6312, 0.1334, 0.7951], ["O", 0.2731, 0.5713, 0.0567], ["O", 0.5879, 0.3852, 0.2754], ["O", 0.6791, 0.5652, 0.0974], ["P", 0.8382, 0.257, 0.9946], ["Mg", 0.344, 0.7083, 0.0861], ["O", 0.6035, 0.6741, 0.2702], ["O", 0.8239, 0.8943, 0.5557], ["Mg", 0.4402, 0.5972, 0.5631], ["O", 0.7853, 0.3149, 0.2951], ["P", 0.2811, 0.4509, 0.0344], ["O", 0.9412, 0.2605, 0.0704], ["P", 0.661, 0.7139, 0.6556], ["O", 0.7938, 0.6928, 0.2147], ["O", 0.9206, 0.166, 0.5528], ["P", 0.9609, 0.2787, 0.5669], ["O", 0.6477, 0.1108, 0.6597], ["O", 0.8491, 0.7208, 0.9293], ["O", 0.3258, 0.4326, 0.9016], ["O", 0.7555, 0.2043, 0.0627], ["O", 0.9777, 0.9754, 0.4047], ["O", 0.8716, 0.1762, 0.8873], ["P", 0.7319, 0.3626, 0.5547], ["O", 0.3198, 0.2938, 0.5411], ["O", 0.4183, 0.7581, 0.5874], ["O", 0.0116, 0.7943, 0.7734], ["O", 0.5265, 0.09, 0.825], ["O", 0.3699, 0.3942, 0.0992], ["P", 0.9709, 0.9667, 0.2822], ["P", 0.3157, 0.1335, 0.3198], ["P", 0.3081, 0.345, 0.8072], ["O", 0.3583, 0.0596, 0.405], ["O", 0.1687, 0.5988, 0.806], ["O", 0.5903, 0.62, 0.649], ["O", 0.1319, 0.6958, 0.6269], ["O", 0.5066, 0.2435, 0.6061], ["O", 0.304, 0.5864, 0.6449], ["P", 0.5907, 0.5873, 0.9923], ["O", 0.9107, 0.0558, 0.2277], ["P", 0.1358, 0.8765, 0.118], ["P", 0.0409, 0.7851, 0.6547], ["O", 0.9968, 0.3136, 0.6939], ["O", 0.2961, 0.9569, 0.8322], ["O", 0.7418, 0.5168, 0.2837], ["O", 0.653, 0.2506, 0.8216], ["O", 0.3499, 0.7951, 0.9491], ["P", 0.4166, 0.3428, 0.5932], ["Mg", 0.1843, 0.2291, 0.5027], ["O", 0.3934, 0.3789, 0.7206], ["P", 0.7664, 0.6593, 0.8645], ["P", 0.6962, 0.6134, 0.2166], ["O", 0.1876, 0.9714, 0.055], ["Mg", 0.4725, 0.9677, 0.4503], ["O", 0.7424, 0.705, 0.5535], ["O", 0.6032, 0.828, 0.6495], ["O", 0.4547, 0.9605, 0.6145], ["P", 0.6991, 0.4002, 0.3194], ["O", 0.4543, 0.8374, 0.7813], ["O", 0.3261, 0.2296, 0.8313], ["O", 0.6928, 0.2432, 0.5184], ["P", 0.2504, 0.0793, 0.0955], ["Mg", 0.9457, 0.0062, 0.5712], ["O", 0.7366, 0.7317, 0.7592], ["O", 0.6965, 0.4296, 0.4529], ["Mg", 0.9563, 0.8305, 0.9191], ["O", 0.3966, 0.215, 0.2852], ["O", 0.1469, 0.1771, 0.6511], ["O", 0.2207, 0.8, 0.1539], ["O", 0.6895, 0.4052, 0.6621], ["P", 0.8527, 0.0545, 0.8406], ["Mg", 0.0901, 0.2692, 0.0165], ["O", 0.2658, 0.7688, 0.7563], ["Mg", 0.3773, 0.0872, 0.8692], ["P", 0.843, 0.7765, 0.529], ["P", 0.1067, 0.258, 0.7422], ["O", 0.9131, 0.8487, 0.2427], ["O", 0.9387, 0.72, 0.5875], ["O", 0.3452, 0.0926, 0.0239], ["O", 0.045, 0.8348, 0.0475], ["Mg", 0.4464, 0.3355, 0.2165], ["O", 0.4718, 0.6176, 0.4075], ["O", 0.085, 0.9417, 0.2294], ["P", 0.3353, 0.8411, 0.8404], ["O", 0.4031, 0.7102, 0.2386], ["O", 0.784, 0.5441, 0.822], ["O", 0.2944, 0.0494, 0.2124], ["O", 0.2072, 0.185, 0.3517], ["Mg", 0.8528, 0.196, 0.1932], ["O", 0.7219, 0.0516, 0.834], ["O", 0.8113, 0.3643, 0.9491], ["O", 0.8986, 0.0405, 0.7278], ["O", 0.5042, 0.8211, 0.389], ["P", 0.8132, 0.8022, 0.2966], ["O", 0.591, 0.4812, 0.9251], ["O", 0.4938, 0.6406, 0.0412], ["P", 0.4772, 0.711, 0.3348], ["O", 0.1758, 0.394, 0.0291], ["O", 0.5777, 0.0885, 0.4645], ["O", 0.8576, 0.361, 0.5503], ["O", 0.1678, 0.1704, 0.1052], ["O", 0.8854, 0.9745, 0.9222], ["O", 0.0868, 0.2253, 0.855]]}, "run_times": ["r²SCAN and HSE06 on the channel's crystal in our DFT code (8 atoms): 26 s on 16 vCPUs (Intel Xeon).", "melt, quench and vibrations of the glass with PET-MAD, 6 runs (113 atoms): 2,626 to 3,773 s each on 4 vCPUs (AMD EPYC).", "r²SCAN relaxation of the glass in our DFT code, 6 runs (113 atoms): 287 to 612 s each on 16 vCPUs (AMD EPYC, Intel Xeon).", "levels of the glass in our DFT code, once with HSE06 and twice with dielectric-dependent PBE0, 6 runs (113 atoms): 266 to 525 s each on 16 vCPUs (AMD EPYC).", "melt and quench of the insulator on the channel with PET-MAD, 10 runs (226 atoms): 773 to 1,288 s each on 16 vCPUs (AMD EPYC, Intel Xeon).", "r²SCAN relaxation of the stack in our DFT code, 10 runs (226 atoms): 145 to 548 s each on 16 vCPUs (AMD EPYC, Intel Xeon)."]}